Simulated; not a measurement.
{"formula": "MnRhTe4", "space_group": "P2/m", "property": "altermagnetism and spin splitting", "method": {"name": "r²SCAN+rVV10", "program": "dft", "known_error": "Its classing of a given order agreed with a second analysis for all 137 antiferromagnets in our tests, so it is as sure as the calculated order and structure."}, "notes": ["These values belong to the calculated collinear order, which may well not be the real one, and another order would have others.", "The values leave out spin–orbit coupling.", "The remaining notes are on the crystal's structure and ground state.", "r²SCAN+rVV10 can give a metal moments that are too large, or that the real one lacks, and can choose the wrong order."], "structure": {"cell": {"a": 5.564, "b": 3.953, "c": 6.868, "beta": 90.03}, "sites": [["Mn", "1a", 0, 0, 0], ["Rh", "1f", 0, 0.5, 0.5], ["Te", "2m", 0.2507, 0, 0.3402], ["Te", "2n", 0.2531, 0.5, 0.8263]], "relaxed_in": "r²SCAN+rVV10", "starting_structure": "a calculated one from the Alexandria database"}, "values": {"is_altermagnet": false, "largest_spin_moment_within_a_sphere_μB": 3.61}, "ground_state": {"method": "r²SCAN+rVV10", "program": "dft", "energy_above_hull_meV_per_atom": 32, "magnetic_order": "antiferromagnetic"}, "notes_on_the_results": {"notes": ["In the calculated order, spins are parallel out to 3.95 Å, and opposed in all of the Mn–Mn pairs at 5.56 Å and in all at 6.83 Å. The real crystal's pattern can be another.", "It isn't an altermagnet, since a translation takes one spin's atoms to the other's, which makes the two spins' bands the same at every k-point. None of the orders that were searched is one."]}}